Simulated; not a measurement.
{"formula": "InP", "crystal": "InP", "space_group": "F-43m", "property": "how much a point defect lowers the lattice thermal conductivity", "of": {"defect": "O on P's site", "site": "4c (0.25, 0.25, 0.25)", "charge": -1, "unpaired_electrons": 0, "guest's_distance_from_that_site_in_r²SCAN_Å": 0.0, "masses_amu": {"O": 16.0, "P": 31.0}, "1e20_per_cm3_as_percent_of_the_atoms": 0.26}, "series": ["Defects on P's site in InP, at a charge of −1, as scatterers of heat", "O on P's site in InP, at each charge, as a scatterer of heat", "O on P's site in different crystals, at a charge of −1, as a scatterer of heat"], "method": {"programs": "VASP 6.6.1 for the forces, phono3py 4.13 for three-phonon scattering and the Boltzmann equation, FourPhonon 1.3 for four-phonon scattering, and our own scripts for the sum over the three lowest branches, isotope scattering (by Tamura's formula), relaxations, force constants and T-matrix", "steps": ["The defect's spin and starting structure were taken from a separate search of ours in VASP, among several structures. By that search's energies in r²SCAN+rVV10, set against HSE06's band edges, this is its stable charge for Fermi levels from 1.25 to 1.42 eV above the valence-band top, in a gap of 1.42 eV.", "It was relaxed in r²SCAN in supercells of 64 and 216 sites, and from r²SCAN's structure in HSE06 and in PBEsol in 64, each at that method's own lattice constants, in a uniform background charge. Since one k-point can distort a defect in the small supercell, r²SCAN relaxed it there with 4 symmetric ones, and the force that one alone then leaves was taken out of the other two methods' relaxations. Its distances and stretching constants are given for the large supercell in r²SCAN, and for the small one in the other two.", "In each of those, force constants were calculated for the guest and its first neighbours, and for any far-moved or spin-bearing atoms and their neighbours, by moves of ±0.02 Å, with symmetry used for equivalent atoms. In r²SCAN's small supercell that was done for the nearest 17 atoms, out to about the second neighbours, and every method takes the outer ones' part from there. HSE06 and PBEsol take the change from the small supercell to the large one from r²SCAN. Further out, to about 12 Å, the change in the force constants comes from the defect's strain and the pure crystal's third-order constants.", "Each phonon's rate of scattering is the T-matrix's, which holds to all orders for one defect in an endless crystal (after Mingo and others, 2010). It's averaged over the defect's orientations, multiplied by the concentration, and added to the phonon's other rates. A rate that is given for a frequency is a weighted mean over the phonons within about 12% of it, each scaled to it as the fourth power (or within about 20% and as the square, for the pure crystal's). So near a sharp resonance it can be far from the rate at that very frequency. Mass and bonds interfere, so their separate parts don't add up to the whole. A resonance here is a frequency at which one scattering channel's phase shift rises through an odd multiple of π/2, where that channel scatters as strongly as it can. It may be sharp or very broad, and is counted only if the shift goes on by at least 0.1π before it falls back. The shifts are found with the crystal's spectrum smoothed over about 0.2% of its highest frequency, so a resonance that needs a sharper feature of that spectrum, such as a flat band's edge, isn't counted. In 200 tests on coarser grids of frequencies and wavevectors, 96% gave the same result within 3%. In the others the lowest resonance moved by up to 60%, or was found on only one grid.", "The pure crystal was relaxed in each method, at 0 K and with no thermal expansion. HSE06's was relaxed in r²SCAN with the hybrid's change in the forces and stress added, as found in a supercell of 64 atoms.", "Its harmonic force constants come from moving each atom by ±0.02 Å, in r²SCAN in a supercell of 216 atoms. HSE06's and PBEsol's are those, plus the method's own difference from r²SCAN in 64 atoms. Each supercell has one k-point, away from Γ, and a cutoff of 420 eV. The host's In has its d shell in the PAW core. The dipoles' long-range part has VASP's Born charges in PBEsol, and the electronic permittivity in r²SCAN from our DFT code. It's multiplied by 1.01 in HSE06 and 0.87 in PBEsol, as fitted to their distant force constants.", "Its third- and fourth-order constants were fitted to the forces in small, randomly shaken supercells, in r²SCAN and in PBEsol. HSE06 has no fit of its own. It takes r²SCAN's, with the third order multiplied by 1.04, the ratio of the two methods' cubic forces in one shaken supercell.", "The conductivity is the lattice's alone, with three-phonon, four-phonon and natural isotope scattering, and is a mean over directions unless one is named. Relaxation times were summed over a mesh of 29,791 wavevectors, except in the three lowest branches, which our own script summed over 6,000 distinct ones that crowd towards Γ. There the three- and four-phonon rates are interpolated, with the three-phonon ones near Γ calculated on meshes two and four times as fine. For longer waves than were calculated, both are taken to fall as the square of the frequency. What the full solution of the Boltzmann equation adds to the relaxation times' result was taken from a mesh of 9,261 wavevectors, and the tunnelling between branches was added."], "known_error": "This method missed our pass mark against measurements at 300 K. For 11 impurities that give few free carriers, r²SCAN's added thermal resistivity is typically off by a factor of 1.6, either way, where the mark was 1.5. The worst three are off by 2.5 to 3, and the conductivity itself typically by 22%. Of 21 pairs of their samples that differ clearly, 15 are in the right order. A twelfth impurity gave no result. It's much worse for dopants that give free carriers. For five in Si, 3C-SiC and GaN, the measured added resistivity is typically four times r²SCAN's, and can be far more, probably because the carriers' own scattering is left out. So these values aren't those of a crystal with that many free carriers. The change in the force constants is cut off beyond the nearest atoms, in every method alike. Against r²SCAN's own forces for a frozen sound wave, on ten dopants, that put the bonds' part of the scattering off by about 10% in the middle of the acoustic band, and by a typical factor of 1.5 (2.7 at worst) at the lowest frequencies tested, either way. Against published calculations of 12 defects, r²SCAN's added resistivity is within 40% for nine. For three shallow dopants it's about two to four times smaller than theirs, which we haven't explained."}, "results": {"r²SCAN": {"mean_conductivity_at_300_K_without_free_carriers_W_per_m_K": {"pure": 63.4, "1e17 per cm³": 63.2, "1e18 per cm³": 61.6, "1e19 per cm³": 51.2, "1e20 per cm³": 29.0, "1e21 per cm³": 13.4}, "defects_per_cm3_that_lower_it_by": {"a tenth": 4.1e+18, "half": 7.5e+19}, "with_1e20_defects_per_cm3": {"fall_at_300_K_percent": 54, "added_thermal_resistivity_at_300_K_m_K_per_kW": 19, "conductivity_at_300_K_with_part_of_the_scattering_W_per_m_K": {"the change of mass alone": 61.1, "the change of the bonds alone": 27.4}, "other_conductivities_W_per_m_K": {"at 200 K": {"pure": 114, "with_defects": 41.2}, "at 400 K": {"pure": 41.8, "with_defects": 22.6}, "at 600 K": {"pure": 23.1, "with_defects": 15.4}, "with boundaries that limit free paths to 20 nm, at 300 K": {"pure": 5.05, "with_defects": 3.74}, "with boundaries that limit free paths to 100 nm, at 300 K": {"pure": 14.2, "with_defects": 8.35}, "with boundaries that limit free paths to 1000 nm, at 300 K": {"pure": 36.9, "with_defects": 17.4}}, "below_which_half_of_the_heat_is_carried_by_relaxation_times_at_300_K": {"frequency_THz": {"pure": 1.5}, "free_path_nm": {"pure": 620}}, "mean_scattering_rates_of_phonons_at_300_K_per_ns": {"0.5 THz": {"by_the_defects": 0.094, "by_their_mass_alone": 0.00085, "by_their_bonds_alone": 0.094, "in_the_pure_crystal": 1.2}, "1 THz": {"by_the_defects": 2.5, "by_their_mass_alone": 0.017, "by_their_bonds_alone": 2.7, "in_the_pure_crystal": 5.0}, "1.5 THz": {"by_the_defects": 42, "by_their_mass_alone": 0.14, "by_their_bonds_alone": 65, "in_the_pure_crystal": 5.9}, "2 THz": {"by_the_defects": 64, "by_their_mass_alone": 0.72, "by_their_bonds_alone": 63, "in_the_pure_crystal": 20}}}, "lowest_resonance": "none up to 3.2 THz, below which over 90% of the pure crystal's heat is carried", "the_guest's_neighbours": [{"to": "4 In", "distance_Å": 2.28, "stretching_constant_eV_per_Å2": 3.8}], "P's_neighbours_in_the_pure_crystal": [{"to": "4 In", "distance_Å": 2.58, "stretching_constant_eV_per_Å2": 5.6}], "principal_stiffnesses_against_moving_that_atom_alone_eV_per_Å2": {"O": [4.7, 4.7, 4.7], "P in the pure crystal": [10.5, 10.5, 10.5]}}, "HSE06": {"mean_conductivity_at_300_K_without_free_carriers_W_per_m_K": {"pure": 70.2, "1e17 per cm³": 69.9, "1e18 per cm³": 67.9, "1e19 per cm³": 55.7, "1e20 per cm³": 31.4, "1e21 per cm³": 14.3}, "defects_per_cm3_that_lower_it_by": {"a tenth": 3.6e+18, "half": 7e+19}, "with_1e20_defects_per_cm3": {"fall_at_300_K_percent": 55, "added_thermal_resistivity_at_300_K_m_K_per_kW": 18, "conductivity_at_300_K_with_part_of_the_scattering_W_per_m_K": {"the change of mass alone": 67.7, "the change of the bonds alone": 29.5}, "other_conductivities_W_per_m_K": {"at 200 K": {"pure": 124, "with_defects": 44.6}, "at 400 K": {"pure": 46.4, "with_defects": 24.4}, "at 600 K": {"pure": 26.5, "with_defects": 16.8}, "with boundaries that limit free paths to 20 nm, at 300 K": {"pure": 5.17, "with_defects": 3.79}, "with boundaries that limit free paths to 100 nm, at 300 K": {"pure": 14.8, "with_defects": 8.64}, "with boundaries that limit free paths to 1000 nm, at 300 K": {"pure": 39.8, "with_defects": 18.6}}, "below_which_half_of_the_heat_is_carried_by_relaxation_times_at_300_K": {"frequency_THz": {"pure": 1.6}, "free_path_nm": {"pure": 690}}, "mean_scattering_rates_of_phonons_at_300_K_per_ns": {"0.5 THz": {"by_the_defects": 0.08, "by_their_mass_alone": 0.00076, "by_their_bonds_alone": 0.081, "in_the_pure_crystal": 1.1}, "1 THz": {"by_the_defects": 2.0, "by_their_mass_alone": 0.014, "by_their_bonds_alone": 2.2, "in_the_pure_crystal": 4.9}, "1.5 THz": {"by_the_defects": 36, "by_their_mass_alone": 0.11, "by_their_bonds_alone": 64, "in_the_pure_crystal": 4.6}, "2 THz": {"by_the_defects": 68, "by_their_mass_alone": 0.6, "by_their_bonds_alone": 66, "in_the_pure_crystal": 17}}}, "lowest_resonance": {"frequency_THz": 1.7}, "the_guest's_neighbours": [{"to": "4 In", "distance_Å": 2.28, "stretching_constant_eV_per_Å2": 3.4}], "P's_neighbours_in_the_pure_crystal": [{"to": "4 In", "distance_Å": 2.56, "stretching_constant_eV_per_Å2": 5.8}], "principal_stiffnesses_against_moving_that_atom_alone_eV_per_Å2": {"O": [4.3, 4.3, 4.3], "P in the pure crystal": [10.9, 10.9, 10.9]}}, "PBEsol": {"mean_conductivity_at_300_K_without_free_carriers_W_per_m_K": {"pure": 52.4, "1e17 per cm³": 52.4, "1e18 per cm³": 51.5, "1e19 per cm³": 45.5, "1e20 per cm³": 27.8, "1e21 per cm³": 13.2}, "defects_per_cm3_that_lower_it_by": {"a tenth": 7e+18, "half": 1.2e+20}, "with_1e20_defects_per_cm3": {"fall_at_300_K_percent": 47, "added_thermal_resistivity_at_300_K_m_K_per_kW": 17, "conductivity_at_300_K_with_part_of_the_scattering_W_per_m_K": {"the change of mass alone": 50.6, "the change of the bonds alone": 26.8}, "other_conductivities_W_per_m_K": {"at 200 K": {"pure": 97.6, "with_defects": 40.3}, "at 400 K": {"pure": 34.2, "with_defects": 21.2}, "at 600 K": {"pure": 18.5, "with_defects": 13.8}, "with boundaries that limit free paths to 20 nm, at 300 K": {"pure": 4.65, "with_defects": 3.59}, "with boundaries that limit free paths to 100 nm, at 300 K": {"pure": 12.4, "with_defects": 7.86}, "with boundaries that limit free paths to 1000 nm, at 300 K": {"pure": 30.6, "with_defects": 16.5}}, "below_which_half_of_the_heat_is_carried_by_relaxation_times_at_300_K": {"frequency_THz": {"pure": 1.4}, "free_path_nm": {"pure": 630}}, "mean_scattering_rates_of_phonons_at_300_K_per_ns": {"0.5 THz": {"by_the_defects": 0.1, "by_their_mass_alone": 0.001, "by_their_bonds_alone": 0.1, "in_the_pure_crystal": 1.5}, "1 THz": {"by_the_defects": 2.8, "by_their_mass_alone": 0.021, "by_their_bonds_alone": 3.0, "in_the_pure_crystal": 4.5}, "1.5 THz": {"by_the_defects": 41, "by_their_mass_alone": 0.21, "by_their_bonds_alone": 54, "in_the_pure_crystal": 9.6}, "2 THz": {"by_the_defects": 54, "by_their_mass_alone": 0.83, "by_their_bonds_alone": 55, "in_the_pure_crystal": 27}}}, "lowest_resonance": "none up to 2.9 THz, below which over 90% of the pure crystal's heat is carried", "the_guest's_neighbours": [{"to": "4 In", "distance_Å": 2.28, "stretching_constant_eV_per_Å2": 3.7}], "P's_neighbours_in_the_pure_crystal": [{"to": "4 In", "distance_Å": 2.57, "stretching_constant_eV_per_Å2": 5.6}], "principal_stiffnesses_against_moving_that_atom_alone_eV_per_Å2": {"O": [5.2, 5.2, 5.2], "P in the pure crystal": [10.2, 10.2, 10.2]}}}, "agreement": "At 300 K, 1e20 of these defects per cm³ lower the mean conductivity by 54% in r²SCAN, 55% in HSE06 and 47% in PBEsol. So the methods agree closely on the added resistivity, whose largest value is 1.11 times the smallest. Beside that of the P that it replaces, the guest's mean stiffness is 55% lower in r²SCAN, 60% lower in HSE06 and 49% lower in PBEsol. In every method the change of the bonds alone scatters more than that of mass. The lowest resonance is at 1.7 THz in HSE06, but r²SCAN and PBEsol have none in the range that was searched.", "structure": {"host": {"cell_in_Å": {"r²SCAN": {"a": 5.947}, "HSE06": {"a": 5.922}, "PBEsol": {"a": 5.932}}, "sites_in_r²SCAN": [["In", "4a", 0.0, 0.0, 0.0], ["P", "4c", 0.25, 0.25, 0.25]], "starting_structure": "a measured one from the Crystallography Open Database"}, "the_guest's_place_in_r²SCAN_as_fractions_of_the_cell": [0.25, 0.25, 0.25], "nearby_atoms_in_r²SCAN_in_Å_from_the_guest_with_x_along_a_and_y_in_the_plane_of_a_and_b": [["O", 0.0, 0.0, 0.0], ["In", -1.31, -1.31, -1.31], ["In", 1.31, 1.31, -1.31], ["In", 1.31, -1.31, 1.31], ["In", -1.31, 1.31, 1.31], ["P", 2.92, 2.92, -0.01], ["P", -2.92, -2.92, -0.01], ["P", -2.92, -0.01, -2.92], ["P", 0.01, 2.92, -2.92], ["P", 2.92, -0.01, 2.92], ["P", 0.01, -2.92, 2.92], ["P", 2.92, -2.92, 0.01], ["P", -0.01, -2.92, -2.92], ["P", 2.92, 0.01, -2.92], ["P", -2.92, 2.92, 0.01], ["P", -2.92, 0.01, 2.92], ["P", -0.01, 2.92, 2.92]]}, "notes": {"on all the methods": ["These values are for this defect alone, spread at random, with no clusters or precipitates. The higher concentrations may be far more than the crystal can dissolve.", "A charged defect comes with free carriers or with other defects that balance its charge, and their own scattering is left out, as is any heat that carriers conduct. For a shallow dopant, the free carriers can scatter more than the dopant does.", "The charge's pull on the ions is included only within the supercell. In 16 tests in r²SCAN, carrying it on to 11 Å by Coulomb's law typically raised the added resistivity by about 10% (from −4 to +21%), so it's probably a little low here, unless other charges screen that pull. The rates at the lowest frequencies typically rose by half, and at most nearly threefold, while some others fell. In 56 more tests it moved the lowest resonance by over 10% in about a tenth, and at most by a factor of two.", "Spin–orbit coupling is left out.", "In r²SCAN, the added resistivity at 1e20 per cm³ changes by 1.7% without the finest mesh of wavevectors, by relaxation times, and by 8.5% if the second neighbours' own force constants come from the strain alone.", "In the small supercell, one k-point leaves a force of up to 0.10 eV/Å in r²SCAN on the structure that was relaxed with several. So the defect feels its periodic images strongly there, and the other methods' differences from r²SCAN are less sure.", "The pure crystal's own force constants and scattering rates were calculated once beforehand, in 161 core-hours, which the runs below leave out.", "VASP prints its BRMIX warning once in a charged cell's first, rough run, since that starts from neutral atoms' density. That one is harmless."], "on r²SCAN": ["Left free, it lost some of the symmetry of r²SCAN's structure in the small supercell, but gained only 1 meV by that. The single k-point lacks that symmetry too and is the likely cause, so it was relaxed again with the symmetry held, and that is the structure used."], "on HSE06": ["Left free, it lost some of the symmetry of r²SCAN's structure in the small supercell, but gained under 1 meV by that. The single k-point lacks that symmetry too and is the likely cause, so it was relaxed again with the symmetry held, and that is the structure used."], "on PBEsol": ["Left free, it lost some of the symmetry of r²SCAN's structure in the small supercell, but gained under 1 meV by that. The single k-point lacks that symmetry too and is the likely cause, so it was relaxed again with the symmetry held, and that is the structure used."]}, "run_times": ["r²SCAN relaxation in VASP, 3 runs (64 to 216 atoms): 526 to 1,546 s each on 32 vCPUs (AMD EPYC, Intel Xeon).", "r²SCAN relaxation in VASP (64 atoms): 142 s on 16 vCPUs (AMD EPYC).", "r²SCAN force constants in VASP (64 atoms): 828 s on 16 vCPUs (AMD EPYC).", "the change in the force constants, and the supercell's stability, 4 runs: 1 to 3 s each on 4 vCPUs (AMD EPYC, Intel Xeon).", "r²SCAN force constants in VASP, 2 runs (216 atoms): 1,339 to 1,489 s each on 32 vCPUs (AMD EPYC, Intel Xeon).", "the change in the force constants, matched between the supercells, 3 runs: 1 to 2 s each on 4 vCPUs (Intel Xeon).", "the T-matrix, and the Boltzmann equation in phono3py, 3 runs: 307 to 397 s each on 16 vCPUs (AMD EPYC).", "the scattering's phase shifts, for any resonances, 3 runs: 63 to 91 s each on 16 vCPUs (AMD EPYC, Intel Xeon).", "HSE06 relaxation in VASP, 2 runs (64 atoms): 321 to 346 s each on 16 vCPUs (AMD EPYC, Intel Xeon).", "HSE06 force constants in VASP (64 atoms): 1,198 s on 16 vCPUs (AMD EPYC).", "PBEsol relaxation in VASP, 2 runs (64 atoms): 67 to 95 s each on 16 vCPUs (AMD EPYC, Intel Xeon).", "PBEsol force constants in VASP (64 atoms): 163 s on 16 vCPUs (AMD EPYC)."]}